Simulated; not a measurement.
{"formula": "BaPuO3", "space_group": "Pnma", "property": "electric field gradients and quadrupole couplings", "method": {"name": "r²SCAN+U (U = 1 eV on Pu)", "program": "dft", "known_error": "In our tests on 74 crystals, none a known magnet or with a U, 83 quadrupole couplings lay typically 10% from the measured ones, but small ones can be far off, and in four salts with nearly degenerate d orbitals Fe's Mössbauer splittings were mostly 1.6 to 3 times too large."}, "notes": ["The gradients are for atoms at rest. Vzz is the tensor's principal value of largest size. A coupling is the size of eQVzz/h, for the isotope's tabulated quadrupole moment Q (Stone, IAEA, INDC(NDS)-0833, 2021). A site's number counts its element's sites in the structure's order.", "Spin–orbit coupling is left out, which can move the gradients at and beside Pu. In our tests it moved some heavy elements' by next to nothing, and Bi's in Bi₂Se₃ by over half.", "The gradients are those of the magnetic state, whose order, uneven filling of the orbitals or slight distortion can give a site a gradient or an asymmetry that the structure's symmetry forbids. Where it makes a site's atoms differ, the largest is given. An NQR line leaves out the hyperfine field of that order, which would split it.", "The remaining notes are on the crystal's structure and ground state.", "With spin–orbit coupling a gap in r²SCAN+U is usually too narrow, so it needn't be nearer the real one than the gap without.", "r²SCAN+U can choose the wrong magnetic order, or give one to a crystal that really has none."], "caution": "The crystal's structure or ground state is in some doubt; see the notes after the results.", "structure": {"cell": {"a": 6.189, "b": 8.769, "c": 6.232}, "sites": [["Ba", "4c", 0.0154, 0.25, 0.4897], ["Pu", "4a", 0, 0, 0], ["O", "4c", 0.4872, 0.25, 0.5738], ["O", "8d", 0.2327, 0.5443, 0.7326]], "relaxed_in": "r²SCAN+U (U = 1 eV on Pu)", "starting_structure": "a measured one from the Crystallography Open Database"}, "values": {"sites": {"Ba": {"Vzz_1e21_V_per_m2": -7.11, "asymmetry": 0.46, "isotope": "137Ba", "quadrupole_coupling_size_MHz": 40.6, "highest_NQR_line_MHz": 21.0}, "Pu": {"Vzz_1e21_V_per_m2": null}, "O1": {"Vzz_1e21_V_per_m2": -0.28, "asymmetry": 0.4, "Vzz_axis": "at 78° to its shortest bond (to Pu)", "isotope": "17O", "quadrupole_coupling_size_MHz": 0.175, "highest_NQR_line_MHz": 0.051}, "O2": {"Vzz_1e21_V_per_m2": -0.69, "asymmetry": 0.69, "Vzz_axis": "at 73° to its shortest bond (to Pu)", "isotope": "17O", "quadrupole_coupling_size_MHz": 0.429, "highest_NQR_line_MHz": 0.12}}}, "ground_state": {"method": "r²SCAN+U", "program": "dft", "energy_above_hull_meV_per_atom": 0, "magnetic_order": "ferromagnetic"}, "notes_on_the_results": {"notes": ["In 10²¹ V/m², Vzz comes out as −27.5 (asymmetry 0.26) at Pu. That isn't given as a value, since the f shell may be partly filled, and this calculation can't be relied on for which of its orbitals are filled.", "By Löwdin's projections, O1's p orbital along the axis of Vzz holds 1.64 electrons, and the two across it 1.62 each on average; O2's p orbital along the axis of Vzz holds 1.65 electrons, and the two across it 1.61 each on average. These counts move charge from anions to cations, so they compare only between sites with like neighbours, and to about 0.03 electron. In our tests an imbalance of under 0.2 electron followed the gradient poorly.", "The remaining notes are on the crystal's structure and ground state.", "The ground state's moments on plutonium are the spins alone, without the orbital moments that spin–orbit coupling brings. The real moments on plutonium, and their order, may be quite different, or they may vanish.", "The electrons with a U may settle in several states, and this is the lowest that a search found in this cell."]}, "run_times": {"this_property": ["r²SCAN+U single point with electric field gradients (20 atoms, 144 k-points, spin-polarised): 52 s on 16 vCPUs (AMD EPYC).", "r²SCAN+U single point (20 atoms, 144 k-points, spin-polarised): 74 s on 16 vCPUs (AMD EPYC).", "Together these used 34 vCPU-minutes."]}}